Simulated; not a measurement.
{"material": "amorphous B₅₈Si₂₄Y₁₈ oxynitride with 43% N", "nominal_atomic_percent": {"B": 24.86, "N": 24.57, "O": 32.57, "Si": 10.29, "Y": 7.71}, "how_its_cells_were_made": "The learned potential PET-MAD-S 1.6 cooled 6 melts of about 99 atoms (starting temperature 3700 to 4200 K) at 100 to 120 K/ps, with its pressure corrected to DFT's, to 45% of their starting temperature, and then to 300 K in a few ps. VASP, in r²SCAN+rVV10 without spin, then relaxed each glass's atoms and volume at 0 K. Springs kept the hot anions from pairing. So fast a quench leaves more disorder than a real glass has, and the composition may really crystallise or unmix.", "caution": "Some of these results are doubtful; see the notes after them.", "cell": "Number 4 of 6. One cell's values scatter about the glass's.", "atoms_in_the_cell": {"B": 25, "N": 25, "O": 32, "Si": 10, "Y": 8}, "structure": {"method": "A learned potential's quench, last relaxed in r²SCAN+rVV10 by our DFT code.", "cubic_cell_side_angstrom": 10.585, "positions_angstrom": {"B": [[4.09, 4.96, 8.25], [2.3, 6.55, 5.45], [10.23, 3.19, 9.83], [4.72, 9.49, 7.72], [7.57, 1.39, 3.22], [0.95, 7.76, 9.65], [2.6, 8.66, 4.26], [5.52, 4.85, 6.44], [4.07, 0.98, 8.41], [6.32, 5.08, 1.61], [3.01, 4.7, 1.47], [6.95, 8.37, 8.01], [1.6, 1.44, 8.23], [7.16, 7.95, 2.53], [9.48, 7.18, 5.33], [7.15, 2.63, 0.98], [10.28, 3.24, 7.65], [9.7, 8.12, 2.36], [10.56, 3.72, 1.29], [9.97, 4.87, 6.48], [3.67, 2.61, 1.71], [3.47, 6.77, 9.92], [0.09, 0.01, 2.35], [5.21, 7.22, 1.06], [3.4, 0.1, 5.15]], "N": [[0.31, 4.76, 7.57], [0.57, 3.59, 0.11], [3.88, 7.41, 0.56], [4.86, 4.1, 7.36], [9.99, 3.89, 2.45], [5.13, 0.24, 7.84], [9.39, 3.52, 6.4], [6.14, 5.6, 5.6], [3.91, 3.83, 1.09], [1.98, 6.77, 9.51], [6.1, 6.1, 0.65], [4.47, 6.06, 9.08], [10.22, 0.33, 1.05], [9.9, 5.98, 5.6], [8.15, 8.88, 7.49], [9.45, 2.83, 8.84], [0.54, 9.36, 7.25], [2.13, 7.33, 4.23], [8.08, 2.51, 3.93], [0.56, 0.77, 3.42], [8.34, 8.43, 1.94], [6.6, 2.22, 10.31], [7.25, 3.91, 1.59], [2.06, 7.01, 6.8], [2.53, 9.52, 5.43]], "O": [[7.14, 5.22, 8.8], [1.28, 0.81, 9.38], [2.49, 5.22, 5.25], [0.02, 9.18, 2.72], [9.01, 0.78, 5.78], [1.22, 3.22, 4.53], [7.6, 1.49, 1.79], [10.37, 6.94, 2.33], [2.9, 1.35, 7.71], [2.73, 4.63, 8.17], [9.58, 10.02, 9.35], [2.1, 5.46, 1.95], [9.22, 8.33, 4.89], [0.85, 2.27, 7.43], [2.81, 1.36, 4.9], [4.72, 10.53, 4.91], [5.75, 5.34, 2.87], [5.81, 10.31, 0.5], [5.84, 8.14, 1.93], [10.34, 7.58, 8.99], [6.98, 7.48, 3.82], [1.15, 8.91, 10.45], [5.74, 8.61, 7.25], [7.04, 2.1, 6.43], [8.14, 5.2, 3.78], [7.02, 0.25, 3.71], [3.4, 9.07, 7.94], [4.61, 1.55, 1.62], [6.74, 7.77, 9.25], [2.56, 2.29, 2.43], [3.09, 9.24, 3.07], [4.05, 1.38, 9.71]], "Si": [[8.46, 2.32, 5.61], [8.38, 3.86, 2.92], [6.69, 5.89, 4.09], [5.32, 1.22, 0.11], [2.11, 8.74, 6.97], [9.73, 8.89, 8.11], [1.68, 1.91, 3.72], [6.18, 6.23, 9.53], [0.34, 10.41, 10.24], [1.59, 5.84, 8.03]], "Y": [[2.61, 3.32, 6.29], [1.96, 7.74, 1.85], [6.79, 10.47, 6.11], [5.06, 10.14, 2.7], [8.04, 10.16, 0.46], [7.2, 3.19, 8.35], [10.56, 10.03, 5.13], [0.68, 5.3, 3.77]]}}, "density": {"method": "The volume that VASP's r²SCAN+rVV10 gave after the learned potential's quench.", "known_error": "It was 4% from the measured density (root mean square) in 45 oxide glasses and dense films.", "g_per_cm3": 2.97}, "thermal_conductivity": {"method": "Calculated by the harmonic theory of Allen and Feldman, in r²SCAN+rVV10 without spin, by our plane-wave PAW DFT code. That relaxed the cell's atoms again at its volume, to 0.003 eV/Å, and found its force constants by perturbation theory, at 500 eV and Γ. They were interpolated to 4×4×4 wavevectors, with the long-ranged forces of the Born charges. A mode's diffusivity sums its couplings to the others by the heat flux, and we gave that sum's delta function a Gaussian's standard deviation of 1.7 meV, which is four spacings of the lower half of the modes. The modes have Bose–Einstein statistics, and the structure is frozen at every temperature. Anharmonicity, the long free paths of sound waves, any electrons' heat and a film's interfaces are left out.", "known_error": "It usually reads low, and it failed its check on films. For about 55 bulk oxide glasses at room temperature, it gave a median 0.8 of the measured value, and 0.65 to 1.1 for eight in ten. About a quarter of those were measured as diffusivities, which we multiplied by our own heat capacities. For 19 oxide and nitride films the median was 0.8 too, but that range was 0.5 to 1.6, and it predicted the changes between one laboratory's films no better than assuming none. In–Zn and In–Ga–Zn oxides read 0.45 to 0.75, and no oxide of Hf or Zr could be checked. Other temperatures are nearly unchecked, and the cold values can be much lower still, as Si₃N₄'s was at 100 K.", "at_300_k_w_per_m_k": 0.701, "along_x_y_and_z_at_300_k_w_per_m_k": [0.762, 0.632, 0.709], "by_temperature_w_per_m_k": {"100 K": 0.334, "150 K": 0.467, "200 K": 0.566, "250 K": 0.642, "300 K": 0.701, "400 K": 0.787, "500 K": 0.845, "600 K": 0.884}}, "dielectric_response": {"method": "Perturbation theory in r²SCAN+rVV10 by our DFT code, on a shifted 2×2×2 mesh, with the ions' part from the harmonic modes at Γ. One soft mode can dominate that part in a cell.", "known_error": "These weren't themselves checked against measurements. In 356 oxide cells both constants were a median 2% above those of a method in VASP, whose static constant erred by about 25% against measured oxides. That one was 1.6 to 1.8 times too high for five of nine films with much La or Zr, and only 0.4 to 0.6 of the four highest measured constants, those of Nb₂O₅, SrTa₂O₆, LaLuO₃ and a bismuth borate.", "electronic_dielectric_constant": 3.23, "static_dielectric_constant": 7.63, "mean_born_charges_e": {"B": 2.09, "N": -2.15, "O": -1.92, "Si": 3.36, "Y": 3.67}}, "notes_on_the_results": {"caution": ["In this cell, as last relaxed in r²SCAN+rVV10 by our DFT code, boron has only two neighbours within 2 Å at 5 of 25 sites. The learned potential's fast quench often leaves such atoms, which a real glass needn't have. In r²SCAN+rVV10, cells with them typically have a harmonic mode at 1,800 to 2,100 cm⁻¹, which cells without them lack."]}, "run_times": ["r²SCAN+rVV10 relaxation, perturbation theory with a field and Allen–Feldman sums in our DFT code (100 atoms): 343 s on 16 vCPUs (AMD EPYC)."]}